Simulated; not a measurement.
{"title": "A matched pair for the selective deposition of HfO₂: Hf(NO₃)₄, with aniline as the inhibitor, on W(110) and on Si₃N₄", "precursor": "Hf(NO₃)₄ [tetrakis(nitrato)hafnium]", "inhibitor": "aniline", "co-reactant": "H₂O [water]", "series": ["Selective deposition: each precursor, after aniline, on two surfaces. The first is bare W(110), and the second is amorphous Si₃N₄ with 4.3 NH₂ and 4.3 NH per nm²", "Selective deposition: Hf(NO₃)₄ [tetrakis(nitrato)hafnium], after each inhibitor, on two surfaces. The first is bare W(110), and the second is amorphous Si₃N₄ with 4.3 NH₂ and 4.3 NH per nm²"], "method": "Plane-wave PAW DFT, on periodic slabs. Learned potentials quenched any glass and proposed the poses and paths, and r²SCAN+rVV10 refined the lowest, so it gives the structures, bond lengths and charges. The other functionals' energies are single points on those structures, with hybrids only where the slab has a gap. A lower pose or path may exist, and only a few sorts of first reaction were searched. On a layer those were up to three sorts at what is left of the surface, and one attack on the inhibitor.", "known_errors": "Such calculations failed our test of whether they predict a measured selectivity. A kinetic rule, which we fixed beforehand, turned their energies into a call of growth on one surface, on the other, or with no selectivity. It was right for 22 of 50 published cases (44%), where always saying “no selectivity” is right for 25. Of the 25 selective cases it got 6 and had 3 backwards, and it called 9 of the other 25 selective. Where all the functionals agreed it was right for 19 of 38. On 24 further cases it got 11, as does that same guess. This tests the slabs, the energies and that rule together, and says nothing of any one energy's accuracy. The simpler comparisons of rates that are given here weren't tested themselves, and neither they nor the methods' agreement should be read as a forecast of whether or where a film grows. Each surface is one small, ideal patch, which is taken to stay as it is. A rate is that of the most reactive site that was found, however scarce, so a face with few such sites can seem as reactive as one with many. Steps, grain boundaries, dirt, later reactions, the precursor's decomposition in the gas and the growth of nuclei are left out, so a ratio of first steps' rates isn't a film's selectivity. This method's transition states missed our check against measurements: r²SCAN+rVV10 put 18 of 19, mostly of small molecules on silicon and metals, lower against the gas than experiments do, and was off by 0.38 eV on average (76% of their mean size, or 3.7 decades in a rate at 250 °C), and rev-vdW-DF2 by 0.30 eV (59%). A second check judged r²SCAN+rVV10's mean errors by pass marks that we fixed beforehand. Its measurements are mostly of small molecules, and its desorptions mostly of weakly bound ones, near 200 K. The 55 free-energy barriers to desorption from metals were 22% off, mostly too high, which passes, but is no better than guessing one value for all (rev-vdW-DF2 was 30% off, mostly too low, and misses). Without Au and Ag r²SCAN+rVV10's error is 32%, which would miss. The 31 on bare oxides and graphite were 18% off, which passes (rev-vdW-DF2 was 29% off, and misses). The 20 prefactors of desorption were 1.5 decades off, mostly too high, which only just passes, but is no better than guessing one value for all. The 16 free-energy barriers to a first reaction on metals were 26% off, mostly too low, which misses (rev-vdW-DF2 was 26% off, mostly too low, and misses). The 14 free-energy barriers to a layer's decomposition on metals were 51% off, mostly too high, which misses, and is no better than guessing one value for all (rev-vdW-DF2 was 50% off, and misses). The worst was four times too high, in a perfect layer that left its fragments no free site, and 3 more layers gave no value. The 10 chances that a precursor reacts at a collision were 4.2 decades off, too high in 8, which misses, and is no better than guessing one value for all (rev-vdW-DF2 was 4.0 decades off, too high in 8, and misses). About half of those references are our estimates from the dose that saturates a face, whereas the calculation is for its best site. The 12 chances that H₂ or CH₄ reacts at a collision with a metal were 1.6 decades off, too high in 12, which passes (rev-vdW-DF2 was 1.0 decades off, too high in 10, and passes). The 43 full layers' densities were 27% off, which misses. On metals the outcome was right for 42 of 43 molecules that react on heating, and 18 of 27 that leave whole, which misses. Another 5 of its slowest cases hadn't ended. No rate was checked for a precursor of Mo, Ru or Hf, on a native oxide, or for any precursor on a layer. The Si₃N₄ slab isn't in its lowest form. The values here count from the slab as it was prepared, unless they say otherwise.", "definitions": "Energies are electronic ones, in eV, with no zero-point term. A binding energy, a top and a reaction energy count from the surface and the molecule apart, and are negative where they lie lower. A reaction's top is its highest saddle, or what stands in for one, and its products may lie higher still. Its barrier is that top above the whole molecule's bound state, as it's given. No barrier was searched between that state and the gas or a path's start, so the desorption barrier is taken as the binding's size. A reaction's values are those of the site where its path was followed, and its product may lie lower at another. A table of the fastest reaction's rates takes each method's own fastest at each temperature. But on a layer each reaction's way in from the gas was followed too, and gives the top where it's the harder step. A layer's loss counts from the intact layer, with any co-reactant apart. It's that of one of the better-held molecules, so a weaker one may go sooner, and the last ones later. A method that has no value for it is given r²SCAN+rVV10's in the fates. Those and the uptakes are a freshly dosed layer's, before any co-reactant. A star marks what is bound to the surface, and ·H a molecule or ligand that has taken up a hydrogen.", "rates": {"about": "Rates are by transition-state theory, from each named method's energies on r²SCAN+rVV10's structures, with a value for each temperature. The spread is the range of the methods' logarithms. rev-vdW-DF2 and optB88-vdW are close kin, so their agreement shows little. Gases are ideal, with their translation, rigid rotation, symmetry number and spin. Calculated vibrations are r²SCAN+rVV10's harmonic ones, of the whole molecule and of the surface's light atoms that it engages. A small imaginary one counts as real, and any under 50 cm⁻¹ is raised to that. Estimated vibrations come from a rule of ours, which turns a gas's rigid motions into soft vibrations and is fitted to calculated ones, so their prefactors are only typical ones. On 919 calculated states, most of them outside that fit, it misses the free energy's thermal part by 12% on average (about 13-fold in a rate at 280 °C), and by far more with bulky ligands, so it's shifted to match a like calculated state where there is one. For a bulky precursor that is bonded or reacting on an insulator's layer, that shift instead comes from fits of ours to how tightly its structure is held, made on about 4,000 calculated states. With each face left out in turn, they miss those states' thermal part by 5% on average (about threefold in a rate at 250 °C). They're less sure in the most crowded states, and at a top that is no saddle. On a conductor's layer the same fits are used, and are less sure, since they were made on insulators. They're corrected there by half of their mean miss on the clean face, for that precursor or else for others. Every site is taken to cover 0.2 nm², to match the calculated one, to ignore its neighbours and to trap each molecule that strikes it while it's empty. Desorption follows from that by detailed balance. “At once” marks a constant over kT/h, about 10¹³ s⁻¹, where this theory fails and no spread is given. A reaction's rate is how fast an unreacted site is converted for good, if that were its only reaction. A product can fall back until its by-product leaves, or until a further step uses it up, which is assumed to take a second. Only the time that a site spends unreacted is counted, so a rate can exceed that step's. A reaction with no barrier, whose product lies below the bound molecule, is taken straight from the gas, with no wait as that molecule, so its rate is an upper limit. A layer's group that leaves as a molecule counts as lost only once it's in the gas. An H atom that splits off an arriving molecule on a metal is assumed not to return. The rate includes the wait for a molecule, so it can't exceed the collisions, and methods that all reach that limit may still differ on the barrier. Tunnelling, other conformers and a weakly bound molecule's free gliding are left out, so the spread isn't the whole error. These are single steps on an ideal face, and not rates of growth.", "celsius": [150, 250, 350], "pressures_Pa": {"precursor": 10, "inhibitor": 100, "co-reactant": 100}}, "surfaces": {"W(110)": {"is": "bare W(110)", "work_function_eV": {"r²SCAN+rVV10": 4.99}}, "Si₃N₄": {"is": "amorphous Si₃N₄ with 4.3 NH₂ and 4.3 NH per nm²", "note": "This is one patch of 1.2 nm² of one glass, whose sites differ from each other and from other patches'. Its top has tetrahedra that share an edge, which may be unusually reactive.", "slab's_band_edges_from_the_vacuum_eV": {"r²SCAN+rVV10": {"highest_filled": -4.53, "lowest_empty": -0.76}, "HSE06-D3(BJ)": {"highest_filled": -5.15, "lowest_empty": -0.75}}}}, "precursor_on_the_clean_surfaces": {"W(110)": {"cell": "1.13 nm², 64 atoms before the gas, 3×3 k-points and 540 eV", "doubts": ["Some of these results are doubtful; see the notes after them."], "whole_molecule": "No adsorbed state in which it stays whole is given.", "fastest_reaction_by_r²SCAN+rVV10_at_250_C": {"equation": "Hf(NO₃)₄ → HfN₃O₁₀* + O* + NO*, in which further bonds part too", "doubts": ["Some of these results are doubtful; see the notes after them."], "sort": "scission of its N–O bond", "bader_charge_of_the_gas's_atoms_at_its_end_e": -3.96, "reaction_energy_eV": {"r²SCAN+rVV10": -11.21, "rev-vdW-DF2": -10.42, "optB88-vdW": -10.83, "spread": "0.79 eV (7%)"}, "vibrations": "calculated", "notes_on_the_results": {"doubts": ["No barrier was found on the path to its product, so its rate is an upper limit.", "Bonds other than its own changed too, and the energies include that."]}}, "notes_on_the_results": {"doubts": ["No bound state of the whole molecule was found, as the poses that DFT relaxed reacted.", "The search for poses also met a reacted state (Hf(NO₃)₄ → HfN₃O₇* + NO* + O* + O* + O* + O*) at about -26.1 eV in r²SCAN+rVV10, below the bound molecule and every product on the surface that is given. No path to it is given, so the molecule may be held more firmly than these values and rates suggest."]}}, "Si₃N₄": {"cell": "1.16 nm², 105 atoms before the gas, 1×1 k-points and 540 eV", "whole_molecule": {"held_by": "1 bond between its Hf and the face's N and 4 hydrogen bonds between its O and the face's H", "shortest_distances_Å": {"its Hf to the face's N": 2.28, "its O to the face's H": 2.08}, "its_most_stretched_bond": "Hf–O, by 6%", "bader_charge_of_the_bound_molecule_e": -0.22, "binding_energy_eV": {"r²SCAN+rVV10": -1.89, "rev-vdW-DF2": -1.59, "optB88-vdW": -1.9, "HSE06-D3(BJ)": -1.85, "ωB97M-V": -1.97, "spread": "0.38 eV (20%)"}, "vibrations": "calculated", "desorption": {"log10_prefactor_per_second_at_250_C": 19.7, "log10_rate_constant_per_second": {"r²SCAN+rVV10": [-1.4, 2.7, 5.4], "rev-vdW-DF2": [2.2, 5.5, 7.8], "optB88-vdW": [-1.5, 2.6, 5.3], "HSE06-D3(BJ)": [-1.0, 3.0, 5.7], "ωB97M-V": [-2.4, 1.9, 4.7], "spread": [4.6, 3.6, 3.1]}}}, "fastest_reaction_by_r²SCAN+rVV10_at_250_C": {"equation": "N–H* + Hf(NO₃)₄ → N–Hf(NO₃)₃* + HNO₃", "doubts": ["Some of these results are doubtful; see the notes after them."], "sort": "exchange of its NO₃ with the face's N–H", "lengths_at_its_top_Å": {"N–H, parting": 1.46, "H–O, forming": 1.1, "Hf–N, forming": 2.18}, "reaction_energy_with_the_by_product_in_the_gas_eV": {"r²SCAN+rVV10": -0.31, "rev-vdW-DF2": -0.24, "optB88-vdW": -0.39, "HSE06-D3(BJ)": -0.47, "ωB97M-V": -0.38, "spread": "0.23 eV (74%)"}, "desorption_barrier_of_the_by_product_eV": {"r²SCAN+rVV10": 0.54, "rev-vdW-DF2": 0.4, "optB88-vdW": 0.52, "HSE06-D3(BJ)": 0.42, "ωB97M-V": 0.53, "spread": "0.14 eV (26%)"}, "vibrations": "calculated", "log10_prefactor_per_second_at_250_C": 12.2, "notes_on_the_results": {"doubts": ["On its path the molecule comes near its periodic image, so the values include that contact."]}}}}, "inhibitor_on_the_clean_surfaces": {"W(110)": {"cell": "1.13 nm², 64 atoms before the gas, 3×3 k-points and 510 eV", "whole_molecule": {"held_by": "10 bonds between its C and the face's W and 1 bond between its N and the face's W", "shortest_distances_Å": {"its C to the face's W": 2.19, "its N to the face's W": 2.28}, "its_most_stretched_bond": "C–C, by 6%", "bader_charge_of_the_bound_molecule_e": -1.12, "binding_energy_eV": {"r²SCAN+rVV10": -3.68, "rev-vdW-DF2": -3.2, "optB88-vdW": -2.91, "spread": "0.77 eV (21%)"}, "vibrations": "calculated", "desorption": {"log10_prefactor_per_second_at_250_C": 19.5, "log10_rate_constant_per_second": {"r²SCAN+rVV10": [-24.6, -16.1, -10.4], "rev-vdW-DF2": [-18.8, -11.5, -6.5], "optB88-vdW": [-15.3, -8.7, -4.2], "spread": [9.3, 7.4, 6.2]}}}, "fastest_reaction_by_r²SCAN+rVV10_at_250_C": {"equation": "aniline → NHPh* + H*, by N–H scission", "doubts": ["Some of these results are doubtful; see the notes after them."], "sort": "scission of its N–H bond", "lengths_at_its_top_Å": {"N–H, parting": 1.38}, "bader_charge_of_the_gas's_atoms_at_its_end_e": -1.82, "vibrations": "calculated", "log10_prefactor_per_second_at_250_C": 13.5, "notes_on_the_results": {"doubts": ["By r²SCAN+rVV10 at 250 °C its H could return within a second, so its rate holds only if that H is carried off.", "Its reaction energy is that of a lower form of the product, to which no way was calculated."]}}, "other_reactions": [{"equation": "aniline → C₆H₆N* + H*, by C–H scission"}]}, "Si₃N₄": {"cell": "1.16 nm², 105 atoms before the gas, 1×1 k-points and 510 eV", "whole_molecule": {"held_by": "1 hydrogen bond between its H and the face's N", "shortest_distances_Å": {"its H to the face's N": 2.11}, "bader_charge_of_the_bound_molecule_e": -0.02, "binding_energy_eV": {"r²SCAN+rVV10": -0.89, "rev-vdW-DF2": -0.82, "optB88-vdW": -0.97, "HSE06-D3(BJ)": -0.98, "ωB97M-V": -0.91, "spread": "0.16 eV (18%)"}, "vibrations": "calculated", "desorption": {"log10_prefactor_per_second_at_250_C": 17.1, "log10_rate_constant_per_second": {"r²SCAN+rVV10": [7.8, 9.6, 10.8], "rev-vdW-DF2": [8.7, 10.3, 11.4], "optB88-vdW": [6.8, 8.8, 10.1], "HSE06-D3(BJ)": [6.8, 8.8, 10.1], "ωB97M-V": [7.6, 9.4, 10.7], "spread": [1.9, 1.5, 1.3]}}}, "fastest_reaction_by_r²SCAN+rVV10_at_250_C": {"equation": "aniline → NHPh* + H*, by N–H scission, opening one of the face's Si–N bonds", "sort": "scission of its N–H bond", "lengths_at_its_top_Å": {"N–H, parting": 1.36, "N–Si, parting": 1.89, "H–N, forming": 1.26, "N–Si, forming": 2.05}, "bader_charge_of_the_gas's_atoms_at_its_end_e": -0.46, "vibrations": "calculated", "log10_prefactor_per_second_at_250_C": 11.9}, "other_reactions": [{"equation": "NH₂* + aniline → NHPh* + NH₃", "r²SCAN+rVV10": {"reaction_energy_with_the_by_product_in_the_gas_eV": -0.27}}]}}, "inhibitor_layers": {"W(110)": {"form": "a layer of C₆H₆N from aniline, held by N–W and C–W bonds (aniline → C₆H₆N* + ½ H₂)", "molecules_in_the_cell": 4, "molecules_per_nm2": 2.7, "height_Å": 3.5, "bonds_to_the_face": {"N–W": {"for_each_molecule": 2.0, "mean_Å": 2.21}, "C–W": {"for_each_molecule": 6.0, "mean_Å": 2.4}}, "share_of_the_face_hidden_from_above": 0.9, "widest_opening_from_above_Å": 1.9, "widest_opening_with_one_missing_Å": 4.2, "energy_of_adding_the_first_eV": {"r²SCAN+rVV10": -3.16, "rev-vdW-DF2": -2.84, "optB88-vdW": -2.62, "spread": "0.54 eV (17%)"}, "loss_by_H₂O": {"equation": "C₆H₆N* + H₂O → aniline + OH*", "doubts": ["Some of these results are doubtful; see the notes after them."], "note": "In r²SCAN+rVV10 its top is crossed far faster than this, and the rate is set by the escape of what leaves.", "vibrations": "calculated", "notes_on_the_results": {"doubts": ["The layer is crowded, in that its weakest molecule gains 1.6 eV less than a lone one in r²SCAN+rVV10. Any one molecule's loss can relieve that, so a fast loss may only thin the layer."]}}}, "Si₃N₄": {"no_layer": "No layer was built, since by r²SCAN+rVV10 the whole molecule leaves within a second even at 100 °C, and no reaction that was found would leave a lasting product within an hour at 1 kPa and up to 400 °C."}}, "precursor_on_a_full_layer": {"W(110)": {"cell": "1.48 nm², with 136 atoms in the slab and its layer, 2×2 k-points and a cutoff of 540 eV", "doubts": ["Some of these results are doubtful; see the notes after them."], "not_searched": ["No further reaction was searched, since in the learned potential the precursor reacts freely with the face itself."], "whole_molecule": {"held_by": "the charge that it has traded with the surface, with hydrogen bonding of its O to an inhibitor's H", "shortest_distances_Å": {"its O to an inhibitor's H": 2.2}, "height_of_its_Hf_above_the_undisturbed_layer's_highest_heavy_atom_Å": 1.3, "bader_charge_of_the_bound_molecule_e": -0.59, "binding_energy_eV": {"r²SCAN+rVV10": -1.22, "rev-vdW-DF2": -1.12, "optB88-vdW": -1.43, "spread": "0.31 eV (25%)"}, "vibrations": "estimated", "desorption": {"log10_prefactor_per_second_at_250_C": 17.7, "log10_rate_constant_per_second": {"r²SCAN+rVV10": [4.4, 7.0, 8.7], "rev-vdW-DF2": [5.6, 7.9, 9.5], "optB88-vdW": [2.0, 5.0, 7.0], "spread": [3.6, 2.9, 2.5]}}}, "other_reactions": [{"equation": "Hf(NO₃)₄ → its products* (O–N parted)", "doubts": ["Some of these results are doubtful; see the notes after them."], "r²SCAN+rVV10": {"reaction_energy_eV": -5.1}, "notes_on_the_results": {"doubts": ["No barrier was found.", "That nothing hinders its way from the gas is the learned potential's finding alone.", "The search moved inhibitors by up to 1.5 Å across the face, and the energies include that. No barrier to those moves was calculated, so the layer may block more than this shows."]}}], "notes_on_the_results": {"doubts": ["The bound precursor is partly or wholly an ion, with no bond to the face or the layer. Such ions repel, so this binding holds only for about one to a cell, and doesn't show that they would fill the sites. No hybrid checked that transfer of charge, which semilocal functionals tend to overstate."]}}}, "precursor_on_a_layer_with_one_molecule_missing": {"W(110)": {"cell": "1.48 nm², with 123 atoms in the slab and its layer, 2×2 k-points and a cutoff of 540 eV", "not_searched": ["No further reaction was searched, since in the learned potential the precursor reacts freely with the face itself."], "whole_molecule": "No adsorbed state in which it stays whole is given.", "fastest_reaction_by_r²SCAN+rVV10_at_250_C": {"equation": "Hf(NO₃)₄ → HfN₄O₁₂*, with its ring open, where the product has changes beyond this equation (1 more N–O bond parted)", "doubts": ["Some of these results are doubtful; see the notes after them."], "sort": "scission of its N–O bond", "reaction_energy_eV": {"r²SCAN+rVV10": -9.59, "rev-vdW-DF2": -8.98, "optB88-vdW": -9.44, "spread": "0.61 eV (6%)"}, "vibrations": "estimated", "notes_on_the_results": {"doubts": ["No barrier was found on the path to its product, so its rate is an upper limit.", "That nothing hinders its way from the gas is the learned potential's finding alone.", "Other bonds changed too, or an inhibitor was pushed up, and the energies include that."]}}, "other_reactions": [{"equation": "Hf(NO₃)₄ → its products* (N–O parted)", "doubts": ["Some of these results are doubtful; see the notes after them."], "r²SCAN+rVV10": {"reaction_energy_eV": -8.72}, "notes_on_the_results": {"doubts": ["No barrier was found.", "That nothing hinders its way from the gas is the learned potential's finding alone."]}}], "notes_on_the_results": {"doubts": ["No sound bound state of the whole precursor was found, but a pose reacted as DFT relaxed it."]}}}, "comparison": {"about": "These are calculated steps on ideal slabs, and no forecast of whether or where a film grows, even where the methods agree. A rule that we built on such steps called 22 of 50 published cases of selective deposition rightly (44%), where always saying “no selectivity” gets 25. What follows comes from the same states as the rates above. The precursor's uptake is how often an empty site gains it for at least a second. Where the bound molecule stays that long, every collision is assumed to count, less any that a calculated saddle before that state turns back. Otherwise it's the collisions times the chance of its likeliest reaction that leaves its central atom there. It has a range where a product can fall back or carry that atom off, or where the whole molecule, if it ignored its neighbours, would fill most sites but leaves within a second, as the further step that uses that state up takes a second or no time. Where r²SCAN+rVV10 has a by-product leave within that second, its calculated exit is the further step, and gives no range. By our own criterion the inhibitor stays where a lone molecule takes the layer's form within 100 s at 100 Pa, and then can't return to the gas within a second. A form that loses an H to a metal, or an acidic one to a bare metallic nitride's N or a metal's adsorbed O (whose hop to the metal is assumed), stays instead unless it's over 0.2 eV uphill in free energy, with that H adsorbed or gone as H₂ at 0.1 Pa, and always where we lack the H's energy. The layer is then taken to be complete, unless heat removes one of its molecules, or takes one over the top of a scission on a metal (other than a β hydrogen's), within a second, which may only thin it, and the precursor then has no rate. Nor has it where a form that wouldn't last crosses such a top, or loses one of two fragments other than H, sooner than it returns to the gas. Otherwise, where no form stays the surface is taken to be clean, though a few molecules may still break there, and where only another form does, whose layer wasn't calculated, the precursor has no rate. A layer is full by our own cut-off on what a further molecule gains, and a missing molecule's site is as it was before the inhibitor came. Further bonds, cross-links and reactions of a molecule's leftover ligands are left out, and only a few sorts of loss were searched. A form that has given off a by-product is assumed not to return, though on a hydroxylated oxide it might, by taking a neighbouring OH's proton.", "the_inhibitor's_fate": {"W(110)": {"note": "These leave out its decomposition, which has no calculated rate.", "r²SCAN+rVV10": ["stays unless it decomposes", "stays unless it decomposes", "stays unless it decomposes"], "rev-vdW-DF2": ["stays unless it decomposes", "stays unless it decomposes", "stays unless it decomposes"], "optB88-vdW": ["stays unless it decomposes", "stays unless it decomposes", "stays unless it decomposes"]}, "Si₃N₄": {"r²SCAN+rVV10": ["reacts too slowly to stay", "reacts too slowly to stay", "reacts too slowly to stay"], "rev-vdW-DF2": ["reacts too slowly to stay", "reacts too slowly to stay", "reacts too slowly to stay"], "optB88-vdW": ["reacts too slowly to stay", "reacts too slowly to stay", "reacts too slowly to stay"], "HSE06-D3(BJ)": ["reacts too slowly to stay", "reacts too slowly to stay", "reacts too slowly to stay"], "ωB97M-V": ["reacts too slowly to stay", "reacts too slowly to stay", "reacts too slowly to stay"]}}, "log10_of_the_precursor's_uptake_on_W(110)_over_that_on_Si₃N₄": {"without the inhibitor": {"r²SCAN+rVV10": [0.0, 0.7], "rev-vdW-DF2": ["0.0 to 1.6", 2.7, 3.4], "optB88-vdW": [0.0, 0.5, 1.4]}}, "at_250_C": {"the inhibitor": "By r²SCAN+rVV10, on W(110) the inhibitor stays unless it decomposes, and on Si₃N₄ it reacts too slowly to stay. On W(110) no rate is given for the layer's loss by heat.", "without the inhibitor": "By r²SCAN+rVV10, on W(110) the precursor is taken up by reacting (Hf(NO₃)₄ → HfN₃O₁₀* + O* + NO*, in which further bonds part too), at about 10^4 s⁻¹. On W(110) DFT didn't search for a barrier on the way to that path's start, so the rate may be too high. On Si₃N₄ the precursor is taken up by reacting (N–H* + Hf(NO₃)₄ → N–Hf(NO₃)₃* + HNO₃), at about 10^3 s⁻¹. On Si₃N₄ that uptake is an empty site's, but most sites hold the whole molecule, and so react at about 10^2 s⁻¹. Its calculated uptake is within tenfold on the two by r²SCAN+rVV10 and optB88-vdW, but at least tenfold faster on W(110) by rev-vdW-DF2. It's over 1 s⁻¹ on both by all 3 methods."}}, "run_times": {"about": "Measured hours of all the calculations that this pair draws on, most of which other records share. A card is a GPU.", "programs": ["dft", "dft", "PET-MAD-S 1.6.0", "simple-dftd3 1.7"], "r²SCAN+rVV10": {"core_hours": 1064.07, "card_hours": 0.11}, "rev-vdW-DF2": {"core_hours": 115.25}, "optB88-vdW": {"core_hours": 136.05}, "HSE06-D3(BJ)": {"core_hours": 4.91, "card_hours": 0.06}, "ωB97M-V": {"core_hours": 2.84, "card_hours": 0.13}, "searches, and other runs": {"core_hours": 403.22, "card_hours": 0.2}}}